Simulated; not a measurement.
{"formula": "LiGdCu2P2", "space_group": "P-3m1", "property": "band gap", "method": {"name": "HSE06, without phonons or spin–orbit coupling", "program": "dft", "known_error": "In our tests HSE06 closed several narrow gaps, of up to 0.3 eV, and an optical one of 0.75 eV. A zero can also be false where the real crystal has a lower symmetry."}, "notes": ["The run keeps the crystal's symmetry, so it could miss a gap that needs orbitals or charges to order.", "The remaining notes are on the crystal's structure and ground state.", "r²SCAN can choose the wrong magnetic order in a metal."], "caution": "The crystal's structure or ground state is in some doubt; see the notes after the results.", "values": {"band_gap_eV": 0.0}, "structure": {"cell": {"a": 3.977, "c": 6.626}, "sites": [["Li", "1a", 0, 0, 0], ["Gd", "1b", 0, 0, 0.5], ["Cu", "2d", "1/3", "2/3", 0.1649], ["P", "2d", "1/3", "2/3", 0.7656]], "relaxed_in": "r²SCAN", "starting_structure": "a calculated one, made by putting other elements into a structure from the Materials Project or the Crystallography Open Database and relaxing it with the learned potential PET-OMat"}, "ground_state": {"method": "r²SCAN", "program": "dft", "energy_above_hull_meV_per_atom": 0, "band_gap_eV": 0.0, "magnetic_order": "ferromagnetic", "kind_of_order_is_decided_in_this_method": false}, "notes_on_the_results": {"notes": ["Neither spin has a gap at the Fermi level in HSE06.", "The remaining notes are on the crystal's structure and ground state.", "The magnetic order is undecided, since the lowest states are too close to rank with confidence."]}, "run_times": {"this_property": ["HSE06 single point with band energies, 2 runs (6 atoms, 196 k-points, bands at 3 k-points, spin-polarised): 47 to 63 s each on 16 vCPUs (Intel Xeon).", "PBEsol+U single point, 2 runs (6 atoms, 36 k-points, spin-polarised): 5 to 6 s each on 4 vCPUs (Intel Xeon).", "PBEsol+U search for the lowest filling of the orbitals (6 atoms, 36 k-points, spin-polarised, light settings): 5 s on 4 vCPUs (Intel Xeon).", "Together these used 30 vCPU-minutes."]}}